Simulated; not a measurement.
{"step": "CH3CH2CH* → CH3CH2C* + H*", "face": "Ir(111)", "about": "Part of a network of reactions for the thermal atomic layer deposition of Ir on itself. The slab was cut from the crystal at rev-vdW-DF2's lattice (a = 3.859 Å), and is 11.1 Å thick, with its lowest 67% of atoms held. In rev-vdW-DF2's tests of this slab with Cl, CO and an adatom, a finer k-mesh than the energies' moved an energy of adsorption by up to 0.02 eV (1.0%), a wider cell (where the site was the same) by 0.05 eV (2.3%), and more held layers by 0.06 eV (2.9%), where the percentages are of those energies' mean size.", "method": "Plane-wave PAW DFT in our DFT code. rev-vdW-DF2 made the structures and vibrations, from starts that learned potentials proposed, and r²SCAN+rVV10, optB88-vdW and RPBE are single points on those structures. optB88-vdW is close kin to rev-vdW-DF2, so their agreement shows little, and RPBE has no dispersion, so it binds large fragments too weakly. A star marks what is adsorbed. Each fragment is alone in its cell on a clean face, where a film that grows is crowded and rough. Energies are electronic, with no zero-point energy unless they say so. The slab is Ir96, with its lowest 64 atoms held, in a cell of 1.03 nm² by 30 Å, with a dipole correction. Its k-mesh is 2×2 shifted for structures and 3×3 shifted for energies, which are extrapolated from a Gaussian smearing of 0.2 eV. Each energy had a search for lower electronic states. rev-vdW-DF2's also tested for a magnet, and the other methods have spin only where it found one. Wavenumbers are with the slab held still, so by the reduced mass the stretch of a bond to one of its atoms is too low, by up to about half where that atom is much the lighter. Reactants and products are each at their lowest found, and apart, from runs that aren't among those timed here. Atoms count as bonded within 1.22 times the sum of their covalent radii plus 0.1 Å, and hollows of different stacking aren't told apart.", "search": "The learned potential PET-MAD began 18 scans and 40 guesses with the bonds half made, and refined the lowest, which it also tried at 24 other places. Another learned potential climbed from 32 copies of the lowest tops. DFT tried 2 of the lowest paths, and a lower one may exist. Moves between sites and conformers are taken to be faster than the step. One calculator jumped between all these structures, which is the likely cause of any warning on its trajectory's energy.", "known_errors": ["Against 15 barriers of small molecules on Ru, Rh, Ir and NiAl, derived from measurements (three are those of functionals that match molecular beams, one of them RPBE), the mean absolute error was 0.41 eV (46% of the mean size) in rev-vdW-DF2, 0.50 (55%) in r²SCAN+rVV10, 0.35 (39%) in optB88-vdW and 0.16 (18%) in RPBE. On average rev-vdW-DF2 put the 7 from the gas 0.56 eV (77%) too low, the 5 splittings on the surface 0.29 eV (31%) too low and the 3 recombinations 0.28 eV (22%) too high. In rev-vdW-DF2, 29 differences between them of over 0.2 eV (0.87 on average) were 58% off, and 86% had the right sign. So rev-vdW-DF2 missed our pass mark (0.2 eV and 25%, with differences under 50% off and 85% right in sign). RPBE met it. Trends between faces are barely tested. No measured case had a halogen, a precursor or a large ligand, or was on Mo or a silicide.", "A random 162 steps were searched again on PET-MAD alone, about three times as hard and from another seed. In rev-vdW-DF2 its top was over 0.1 eV lower (about 14% of a typical barrier) in 24, and that much higher in 11. Only 10 of the lower ones were converged saddles that lead to the products, and those were at most 0.5 eV lower.", "As a test of the program alone, VASP made r²SCAN+rVV10 single points on the same structures for 1099 steps of smaller fragments without spin. Its barriers differed from our DFT code's by a mean 0.004 eV (0.6% of their mean size), and by at most 0.03."], "outcome": "The top is a saddle that was converged on DFT's forces, with a negative curvature along its mode. DFT relaxations from its two sides gave the structures before and after it. Those could stop at 0.05 eV/Å, so either may be a shelf and no true minimum. The saddle's mode hardly changes the reacting C–H distance, so it's mainly another motion, such as a turn, a slide or an approach to the slab.", "top_above_the_reactants_eV": {"rev-vdW-DF2": 0.06, "r²SCAN+rVV10": 0.07, "optB88-vdW": 0.05, "RPBE": -0.02, "range": "0.09 eV, of values near zero (0.02 eV without RPBE)"}, "reaction_energy_eV": {"rev-vdW-DF2": -0.93, "r²SCAN+rVV10": -1.01, "optB88-vdW": -0.89, "RPBE": -0.95, "range": "0.12 eV, 13% of their mean size (0.12 eV without RPBE)", "signs": "agree"}, "rates": {"about": "By transition-state theory, at kT/h over the highest in free energy of the top and the two sides, with no tunnelling, diffusion or count of equivalent paths. Where two fragments meet, a constant is per site, and is to be multiplied by both coverages. The adsorbate's atoms vibrate harmonically on a rigid slab, with imaginary modes and those under 50 cm⁻¹ raised to that, which understates the entropy of what is loosely bound.", "°C": [200, 300, 400], "forward": {"rev-vdW-DF2_zero_point_change_to_the_top_eV": 0.0, "rev-vdW-DF2_prefactor_over_the_top_at_300_°C_per_s": "3.4e+12", "log10_rate_constant_per_s": {"rev-vdW-DF2": [11.9, 12.0, 12.1], "r²SCAN+rVV10": [11.7, 11.9, 12.0], "optB88-vdW": [12.0, 12.1, 12.2], "RPBE": [12.8, 12.7, 12.7], "range": [1.1, 0.8, 0.7], "range_without_RPBE": [0.3, 0.2, 0.2]}}, "backward": {"rev-vdW-DF2_zero_point_change_to_the_top_eV": 0.07, "rev-vdW-DF2_prefactor_over_the_top_at_300_°C_per_s": "1.7e+12", "log10_rate_constant_per_s": {"rev-vdW-DF2": [1.0, 2.9, 4.3], "r²SCAN+rVV10": [-0.1, 2.1, 3.5], "optB88-vdW": [1.5, 3.4, 4.7], "RPBE": [1.7, 3.5, 4.8], "range": [1.8, 1.4, 1.3], "range_without_RPBE": [1.6, 1.3, 1.2]}}}, "in_rev-vdW-DF2": {"apart": {"CH3CH2CH*": "C to 2 Ir", "CH3CH2C*": "C to 3 Ir", "H*": "H to 1 Ir"}, "along_the_path": {"before": {"eV_against_the_top_on_the_structures_mesh": -0.04, "parting_C1–H2_Å": 1.11, "bonded": "C to 2 Ir"}, "top": {"eV_against_the_top_on_the_structures_mesh": 0.0, "parting_C1–H2_Å": 1.13, "bonded": "C to 2 Ir"}, "after": {"eV_against_the_top_on_the_structures_mesh": -0.84, "parting_C1–H2_Å": 2.41, "bonded": "C to 3 Ir; H to 1 Ir"}}, "at_the_top": {"bonds_to_the_slab_Å": {"C1–Ir(s)": [2.08, 2.08]}, "own_bonds_Å": {"C1–H2": 1.13, "C1–C3": 1.52, "C3–H4": 1.11, "C3–H5": 1.11, "C3–C6": 1.53, "C6–H7": 1.1, "C6–H8": 1.1, "C6–H9": 1.1}, "bader_charge_e": -0.15, "bader_charges_e": {"C1": -0.27, "H2": 0.01, "C3": 0.06, "H4": 0.0, "H5": 0.02, "C6": 0.03, "H7": 0.0, "H8": 0.01, "H9": -0.0}, "work_function_eV": {"clean": 5.75, "with_it": 5.2}, "d_band_centre_of_the_bonded_atoms_when_clean_eV": -2.13, "largest_move_of_a_slab_atom_Å": 0.11, "wavenumbers_cm-1": "45i 74 111 209 238 279 405 538 752 778 880 976 1018 1033 1199 1236 1266 1353 1389 1436 1443 2601 2850 2917 2939 3003 3015", "structure_Å": "C1 0.00 0.00 1.65; H2 0.01 -1.06 2.03; C3 0.01 0.92 2.85; H4 -0.01 1.98 2.52; H5 -0.92 0.76 3.42; C6 1.23 0.68 3.76; H7 1.19 1.33 4.64; H8 2.16 0.88 3.21; H9 1.25 -0.37 4.11; Ir(s) -1.36 0.30 0.11; Ir(s) 1.36 0.29 0.10"}}, "run_times": ["a search for a fragment's poses with the learned potential PET-MAD (105 atoms): 442 s on 16 vCPUs (AMD EPYC).", "a search for a step's saddles with the learned potential PET-MAD (105 atoms): 1,468 s on 16 vCPUs (AMD EPYC).", "rev-vdW-DF2 search for a saddle and its ends in our DFT code, with the learned potential PET-MAD choosing the steps, 2 runs (105 atoms): 705 to 747 s each on 16 vCPUs (AMD EPYC).", "rev-vdW-DF2 relaxation of a slab in our DFT code (96 atoms): 58 s on 16 vCPUs (AMD EPYC).", "rev-vdW-DF2 single point on a slab in our DFT code, with a search for lower electronic states, 3 runs (96 to 105 atoms): 37 to 516 s each on 16 vCPUs (AMD EPYC).", "r²SCAN+rVV10 single point on a slab in our DFT code, with a search for lower electronic states, 2 runs (96 to 105 atoms): 260 to 276 s each on 16 vCPUs (AMD EPYC).", "optB88-vdW single point on a slab in our DFT code, with a search for lower electronic states, 2 runs (96 to 105 atoms): 70 to 105 s each on 16 vCPUs (AMD EPYC).", "RPBE single point on a slab in our DFT code, with a search for lower electronic states, 2 runs (96 to 105 atoms): 52 to 65 s each on 16 vCPUs (AMD EPYC).", "searches for saddles and their ends with a learned potential, and not DFT (105 atoms): 17 s on one shared H100.", "rev-vdW-DF2 force constants of an adsorbate by finite differences in our DFT code, 2 runs (105 atoms): 602 to 609 s each on 16 vCPUs (AMD EPYC)."]}